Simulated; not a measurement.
{"formula": "Sc2Ni4Pd2B", "space_group": "P4/mmm", "property": "Bader charges", "method": {"name": "r²SCAN, with Bader's analysis of the density", "program": "our DFT code", "known_error": "In our tests on over 100 crystals, our DFT code's and VASP's mean charges of an element differed by 0.01 e in the median, and by about 0.3 e at most, in perchlorates, where our DFT code's match a calculation with all the electrons."}, "notes": ["Sites are numbered by element in the order of the structure's list, and are given only where an element's atoms differ by 0.05 e or more.", "A Bader charge is not an oxidation state: in a salt it's usually smaller, and in an alloy it also counts how the atoms share the space.", "Our own script averages the atoms' charges, and gives any maximum of the density on a bond between two like atoms of a non-metal or metalloid to those atoms.", "Electrons between the atoms, as in an electride, count as an atom's unless the density has a maximum there."], "values": {"mean_charges_e": {"Sc": 1.63, "Ni": -0.36, "Pd": -0.7, "B": -0.38}, "charges_of_unlike_sites_e": {"Ni1": -0.42, "Ni2": -0.31}, "mean_basin_volumes_Å3": {"Sc": 9.9, "Ni": 13.3, "Pd": 17.6, "B": 7.5}}, "structure": {"cell": {"a": 3.927, "c": 7.504}, "sites": [["Sc", "2g", 0, 0, 0.2546], ["Ni", "2e", 0, 0.5, 0.5], ["Ni", "2h", 0.5, 0.5, 0.2459], ["Pd", "2f", 0, 0.5, 0], ["B", "1d", 0.5, 0.5, 0.5]], "relaxed_in": "r²SCAN", "starting_structure": "a calculated one, made by putting other elements into a structure from the Materials Project or the Crystallography Open Database and relaxing it with the learned potential PET-OMat"}, "ground_state": {"method": "r²SCAN", "program": "our DFT code", "energy_above_hull_meV_per_atom": 29, "magnetic_order": "none"}, "run_times": {"this_property": ["Our DFT code, r²SCAN single point with Bader charges (9 atoms, 810 k-points): 39 s on 4 vCPUs (AMD EPYC)."]}}